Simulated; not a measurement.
{"formula": "Mo0.125W0.875O3", "space_group": "P2_1/c", "property": "random alloy", "of": {"alloy": "Mo1-xWxO3", "x": 0.875}, "method": {"name": "r²SCAN on a special quasirandom cell of 128 atoms, at 0 K and without the entropy of mixing; the gap is HSE06's without spin–orbit coupling, self-consistent on one k-point, plus what a dense mesh adds in the end members, and with degenerate band edges averaged", "program": "The DFT code, and icet 4.0 for the arrangement", "known_error": "In our tests on 25 oxides of early transition metals to which it gave 2 to 4 eV, HSE06 missed the measured gap, mostly an edge of absorption, by 0.4 eV on average, and was usually too wide."}, "notes": ["In our tests two codes' mixing energies differed by up to 1.3 meV per atom, which here would be 0.05 eV in the interaction parameter.", "The cell holds only 4 Mo atoms, so it is a rough stand-in for a random alloy, above all for the bowing.", "Mo is spread evenly over 2 kinds of site, though real atoms may prefer one.", "The formation energy is relative to bcc W, bcc Mo and O₂ molecules.", "Our list of phases has no other structure of this formula, so none was compared."], "structure": {"cell": {"a": 7.331, "b": 7.551, "c": 10.601, "beta": 133.04}, "sites": [[{"Mo": 0.125, "W": 0.875}, "4e", 0.0362, 0.0305, 0.2819], [{"Mo": 0.125, "W": 0.875}, "4e", 0.4696, 0.5257, 0.7156], ["O", "4e", 0.0247, 0.2406, 0.7361], ["O", "4e", 0.2123, 0.0103, 0.9954], ["O", "4e", 0.2222, 0.0355, 0.5054], ["O", "4e", 0.2799, 0.5346, 0.2802], ["O", "4e", 0.282, 0.5342, 0.7822], ["O", "4e", 0.5033, 0.7406, 0.2205]], "relaxed_in": "r²SCAN", "starting_structure": "one between the relaxed MoO3 and WO3, both begun in the structure of MoO3, which is a calculated one from the Materials Project"}, "values": {"band_gap_eV": 2.88, "band_gap_with_spin_orbit_eV": 2.81, "gap_type": "direct", "valence_top_at": "Γ", "conduction_bottom_at": "Γ", "bowing_at_this_x_eV": 0.31, "bowing_with_spin_orbit_eV": 0.24, "end_members_gaps_in_this_structure_eV": {"MoO3": 2.83, "WO3": 2.93}, "mixing_energy_meV_per_atom": 1.2, "interaction_parameter_eV_per_shared_site": 0.046, "formation_energy_eV_per_atom": -2.281, "density_g_per_cm3": 6.84, "volume_Å3_per_atom": 13.4, "volume_above_vegards_law_percent": -0.1}, "ground_state": {"method": "r²SCAN", "program": "dft", "energy_above_hull_meV_per_atom": 1}, "notes_on_the_results": {"notes": ["The gap with spin–orbit coupling is HSE06's, less the 0.07 eV that the coupling takes from r²SCAN's gap in this cell.", "The structure is the supercell's average, in MoO3's symmetry, and the atoms lie up to 0.06 Å from its sites. A learned potential took the relaxation's first steps, and DFT finished it.", "The MoO₃ on the hull lies 28 meV per atom below a measured form, which is in space group Pnma (COD 9014987)."]}, "run_times": {"this_property": ["The learned potential PET-MAD, first guess at the structure, which DFT may not use, 2 runs (32 atoms): 16 to 29 s each on 4 vCPUs.", "r²SCAN single point, 5 runs (32 atoms): from 6 s (24 k-points, spin-polarised) to 13 s (3×3×3 k-mesh, spin-polarised) on 16 vCPUs (AMD EPYC), summing to 46 s.", "r²SCAN single point, 3 runs (32 atoms): from 21 s (32 k-points) to 59 s (96 k-points) on 4 vCPUs, summing to 1.7 min.", "r²SCAN relaxation (32 atoms, 3×3×3 k-mesh, 11 steps): 51 s on 4 vCPUs (Intel Xeon Platinum 8488C).", "r²SCAN relaxation, 4 runs: from 6 s (32 atoms, 3×3×3 k-mesh, 3 steps) to 2.5 min (128 atoms, 2×2×2 k-mesh, 9 steps) on 16 vCPUs (AMD EPYC), summing to 3.0 min.", "r²SCAN single point with band energies, 4 runs: from 8 s (32 atoms, 3×3×3 k-mesh, bands at 5 k-points) to 18 s (128 atoms, 1 k-point, bands at 1 k-point) on 16 vCPUs (AMD EPYC), summing to 52 s.", "r²SCAN single point with band energies, 3 runs (32 atoms): from 10 s (4 k-points, bands at 1 k-point) to 16 s (24 k-points, bands at 5 k-points) on 4 vCPUs (AMD EPYC), summing to 38 s.", "The learned potential PET-MAD, relaxations of the shaken end members, with the choice of their supercell (128 atoms): 72 s on 4 vCPUs (AMD EPYC).", "HSE06 single point with band energies, 4 runs (32 atoms, bands at 1 k-point): from 33 s (3×3×3 k-mesh) to 1.8 min (4 k-points) on 16 vCPUs, summing to 3.9 min.", "icet and the learned potential PET-MAD, search for a special quasirandom structure, and its relaxation to start DFT from (128 atoms): 2.1 min on 4 vCPUs (AMD EPYC).", "r²SCAN+SOC single point with band energies, 3 runs (bands at 1 k-point): from 9 s (32 atoms, 4 k-points) to 85 s (128 atoms, 1 k-point) on 16 vCPUs (AMD EPYC), summing to 1.7 min.", "HSE06 single point with unfolded bands (128 atoms, 1 k-point, bands at 1 k-point): 15 min on 16 vCPUs (AMD EPYC).", "Together these used 7.3 vCPU-hours.", "Its runs, timed or not, include those on its pure end members."]}}